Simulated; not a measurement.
{"title": "F• breaking the Ge–Ge back bond of (*Ge)(*GeF)GeF₂, on Ge(110), with one F on each top Ge atom (after 1 F₂)", "sort": "a radical's attack on a back bond", "process": "chemical etching, by neutral molecules or atoms in a vacuum, with no ions, light or solvent", "equation": "(*Ge)(*GeF)GeF₂ + F(g) → (*GeF)GeF₃ + *Ge•", "notation": "A star marks an atom that is bound to the rest of the solid, a dot a dangling bond, and (g) one molecule or atom in the gas.", "surface": "Ge(110), with one F on each top Ge atom. It was made from the H-ended face, with F in place of each H. The surface had already been through (*Ge)(*GeF)₂GeF + F₂(g) → (*Ge)(*GeF)GeF₂ + *GeF₂. Each earlier step gave the lowest such product that a search found, whatever its barrier.", "molecules": ["F, fluorine atom"], "series": [{"series": "A radical breaks one of a surface atom's bonds (the surface: Ge(110), with one F on each top Ge atom; the site: 1; the bond: to *Ge (a back bond); the atom's end groups: F₂; the atom's bonds to the solid: 2; the atom that the radical attacks: the reacting one; the earlier steps: 1 × F₂)", "what_changes": "the etchant", "here": "F"}, {"series": "A radical breaks one of a surface atom's bonds (the etchant: F; the surface: Ge(110), with one F on each top Ge atom; the site: 1; the atom's end groups: F₂; the atom's bonds to the solid: 2; the atom that the radical attacks: the reacting one; the earlier steps: 1 × F₂; the kind of bond: one to the solid)", "what_changes": "the bond", "here": "to *Ge (a back bond)"}, {"series": "A radical breaks one of a surface atom's bonds (the etchant: F; the atom's end groups: F₂; the atom's bonds to the solid: 2; the atom that the radical attacks: the reacting one; the earlier steps: 1 × F₂; the kind of bond: one to the solid)", "what_changes": "the surface and its site, and where an atom has unlike bonds the one that breaks", "here": "Ge(110), with one F on each top Ge atom; site 1; (*Ge)(*GeF)GeF₂; bond to *Ge (a back bond)"}, {"series": "A radical breaks one of a surface atom's bonds (the etchant: F; the surface: Ge(110), with one F on each top Ge atom; the site: 1; the atom's end groups at first: F; the atom that the radical attacks: the reacting one; the kind of bond: one to the solid; the earlier steps' gas: F₂)", "what_changes": "the number of earlier steps on that atom, and where an atom has unlike bonds the one that breaks", "here": "1, (*Ge)(*GeF)GeF₂, bond to *Ge (a back bond)"}], "method": {"slab": "The slab was cut from the bulk crystal, with 5 atomic layers and an H-capped back. The lowest layer and its H are held. For this record DFT relaxed all but the 24 held atoms of the slab's 86 (Ge₆₀H₁₂F₁₄), in a periodic cell of 12.00 by 11.31 Å at 90° (1.36 nm²) that is 25 Å high.", "dft": "Plane-wave PAW DFT, with a cutoff of 570 eV (around which the plane waves fade out), a 2×2 mesh of k-points shifted from Γ by 0.5 and 0.5 of a step, Gaussian smearing of 0.01 eV and a dipole correction. Each gas is one molecule in a box, at the same cutoff. Structures were converged on r²SCAN+rVV10's own forces, to 0.03 eV/Å unless a doubt says otherwise, by our optimiser, in which a learned potential only chooses the next point. Each energy is then a single point with a search for lower electronic states, magnetic ones included. The values in HSE06-D3(BJ), rev-vdW-DF2 and RPBE are such single points on r²SCAN+rVV10's structures, and not those methods' own minima or saddles. RPBE has no dispersion term, so can put a state that dispersion binds, as it does a large adsorbed molecule, far too high.", "search": "Paths were searched with the potential PET-MAD (PET-MAD-S 1.6, learned from r²SCAN without spin), with D3(BJ) added. From 1 choice of reacting atoms it relaxed 80 poses with the bonds half made, tried to climb from 2 of them to saddles, and drove the bonds from 10 other starts, and found 5 paths, repeats included. The lowest paths, if any, were then tried in DFT. A lower path, or another reaction altogether, may exist. Any barrier between the gas and the path's start wasn't searched for in DFT. Beside those counts, a second search from 22 new starts, with another learned potential, offered DFT no further path. Paths that begin after some other reaction were refused. That was so for 4 of the first search's tries, so another reaction may come first. The lowest product was also sought by a second search, from new starts. Products with no other broken bond were also sought from every side of the bond. The searches for paths gave DFT none of this step. In a further try DFT led the etchant to the bond along 5 open lines, which PET-MAD had helped to choose. On a line, one of the etchant's atoms was held near points 0.2 Å apart while the rest relaxed roughly, and was then let go. Saddles were sought freely from the humps of any line that ended as asked. Of 5 starts, 4 gave the step's new bonds with no other change, and 1 took the etchant to another atom or bond. The path that is given came from that try.", "clusters": "A value “on a cluster” is the slab's in HSE06-D3(BJ), plus the named method's less HSE06-D3(BJ)'s on H15F4Ge7, which is cut from each structure around the reacting atoms, with H on its 15 cut bonds. A gas is its own cluster. Those runs are the DFT code's, all-electron and scalar-relativistic, with the functionals in x2c-TZVPPall with added diffuse functions, and with no counterpoise correction. Whatever the cluster leaves out, such as most of a molecule's binding by dispersion, stays the hybrid's. As a test of the cut, the change from r²SCAN+rVV10 to HSE06-D3(BJ) in the reaction energy differs by 0.01 eV between cluster and slab, or 0% of that value. The lowest product has a cluster of its own, around its reacting atoms and any other changed bonds, which is cut from the surface before the step too. No test of that cut is given.", "zero_point_terms": "They are harmonic, from the vibrations of 9 atoms at and around the reacting bonds, with all the others held.", "warnings": "The optimiser's points go through the program's interface for dynamics, which can warn of a trajectory's energy whenever the search jumps to an unrelated structure. A real change of electronic state at a given structure shows against its single point, and is then listed as a doubt."}, "known_errors": ["For five abstractions of H from silanes and germane by H or Br atoms in the gas, whose measured activation energies are 0.03 to 0.22 eV, r²SCAN+rVV10 and HSE06-D3(BJ) gave no barrier, and CCSD(T) on r²SCAN+rVV10's paths was 67% too low, so all missed our mark. The highest step of one atom's removal didn't predict the measured activation energies of eight whole etches of Si and SiO₂, and missed our mark. Three of those, all by halogens or their atoms, had a stage for which no path to a stable product was found, and the other five were off by 0.8 eV on average (about 80%).", "In a random 44 steps with a whole barrier, a harder search from another seed moved that by a mean 0.04 eV (3%), and lowered no highest saddle by over 0.05 eV, but in two it found only a barrier 0.3 or 0.5 eV (5 or 48%) higher. Of eight with a partial or stray path, it lowered one by 1.05 eV (75% of those barriers' mean). Of 11 with no barrier, it gave a saddle in one. ", "Energies are electronic ones, extrapolated to no smearing, with no zero-point, thermal or entropy terms and no spin–orbit coupling. They hold for this slab and coverage, and the slab's size wasn't varied for this case.", "A surface that earlier steps prepared may not be in its lowest form. ", "An earlier step can leave the site far uphill, by up to 4 eV on diamond and SiC and about 1 eV on H-ended (110) faces of Si and Ge. The next step can relieve that strain, which may then be half or more of its reaction energy."], "doubts": ["Semilocal DFT spreads an unpaired electron too widely, which usually lowers a radical's barriers, and can remove them."], "reacting_bonds": {"mechanism_searched": "The radical binds to the reacting Ge atom, and the bond parts. An attack on the bond's other atom is another step.", "site_and_mechanism": "directly", "bonds_to_form": ["Ge49–F87"], "bonds_to_break": ["Ge49–Ge45"]}, "outcome": "No barrier was found along this path. DFT followed it to the reacted state. It starts 0.12 eV below the reactants apart, with the gas's nearest atom 3.1 Å from one of the surface's. The etchant was led in along one line, and was let go 2.3 Å from the atom at which it was aimed. From any point to a later one the energy rose by no more than 0.01 eV. A free etchant may well be drawn to another atom first.", "values": [{"quantity": "barrier from the path's start to its end", "definition": "No saddle was found, in r²SCAN+rVV10. The other methods didn't test that.", "eV": {"r²SCAN+rVV10": 0.0}}, {"quantity": "reaction energy", "definition": "The energy of the path's end less that of the reactants apart. It's negative where the step releases energy. The product is the minimum in which this path ends, and may not be the lowest.", "eV": {"r²SCAN+rVV10": -3.5, "HSE06-D3(BJ)": -3.28, "rev-vdW-DF2": -3.67, "RPBE": -3.29, "ωB97M-V on a cluster": -3.46}, "agreement": "The slab's 3 methods with dispersion agree on the sign, and span 0.39 eV, or 11% of r²SCAN+rVV10's value. RPBE, without dispersion, has the same sign as r²SCAN+rVV10.", "zero_point_term_to_add_eV": {"r²SCAN+rVV10": 0.06}}, {"quantity": "reaction energy to the lowest product found", "definition": "The same equation's energy, to the lowest product of a separate search over sites and conformers, which a learned potential proposed and DFT relaxed. No path to that product was calculated. This case's series take this value. Its route or site: directly. In it Ge45 is bonded to Ge39, Ge37 and Ge28; Ge49 is bonded to F85, F73, F87 and Ge57; F87 is bonded to Ge49.", "eV": {"r²SCAN+rVV10": -3.64, "HSE06-D3(BJ)": -3.49, "rev-vdW-DF2": -3.89, "RPBE": -3.69, "ωB97M-V on a cluster": -3.62}, "agreement": "The slab's 3 methods with dispersion agree on the sign, and span 0.40 eV, or 11% of r²SCAN+rVV10's value. RPBE, without dispersion, has the same sign as r²SCAN+rVV10."}], "states": {"about": "All of these are r²SCAN+rVV10's, unless a key names another method. An atom's number is its place in the cell, and a bonded neighbour is any atom within about 1.3 times the sum of the covalent radii, which at a saddle can be a mere contact. Energies count from the surface before the step, with any arriving gas far away. Bader's charges are left out where their basins were doubtful, and on a slab with covalent bonds between like atoms, where their signs can mislead. Löwdin's are on another scale, and are too positive by the electrons that their orbitals miss, as their mean shows. Atoms' moments are Hirshfeld's. A slab's gap and edges are those of the whole thin slab at its k-points, surface states and underside included, so they aren't the material's own. Those points omit Γ, so they can overstate even the slab's gap, and serve only to compare states. The dipole is the whole cell's, and is positive where its positive end is on top.", "in_order": [{"state": "the surface before the step", "is": "a minimum", "lengths_Å": {"Ge49–Ge45": 2.43}, "bonded_neighbours_Å": {"Ge45": "Ge49 2.43, Ge28 2.43, Ge37 2.44, Ge39 2.46", "Ge49": "F73 1.74, F85 1.75, Ge45 2.43, Ge57 2.46"}, "loewdin_charges_e": {"Ge45": -0.05, "Ge49": 1.02, "mean of all atoms": 0.03}, "gap_eV": {"r²SCAN+rVV10": 2.02, "HSE06-D3(BJ)": 2.41}, "band_edges_from_the_vacuum_eV": {"r²SCAN+rVV10": {"highest_filled": -7.6, "lowest_empty": -5.59}, "HSE06-D3(BJ)": {"highest_filled": -7.91, "lowest_empty": -5.49}}, "dipole_e_Å": -1.99}, {"state": "the arriving gas", "is": "an atom of F", "bonded_neighbours_Å": {"F87": "none"}, "loewdin_charges_e": {"F87": 0.0, "mean of all atoms": 0.0}, "moments_muB": {"molecule": 1.0, "F87": 1.0}}, {"state": "the path's start", "is": "no minimum, but the outer end of the line along which the etchant was led", "energy_eV": -0.12, "lengths_Å": {"Ge49–F87": 3.6, "Ge49–Ge45": 2.44}}, {"state": "the path's end", "is": "a minimum", "energy_eV": -3.5, "lengths_Å": {"Ge49–F87": 1.69, "Ge49–Ge45": 3.45}, "bonded_neighbours_Å": {"Ge45": "Ge28 2.43, Ge37 2.43, Ge39 2.44", "Ge49": "F87 1.69, F73 1.75, F85 1.77, F86 2.30, Ge57 2.45", "F87": "Ge49 1.69"}, "loewdin_charges_e": {"Ge45": 0.06, "Ge49": 1.47, "F87": -0.42, "mean of all atoms": 0.03}, "moments_muB": {"cell": 1.0, "Ge45": 0.48}, "gap_eV": {"r²SCAN+rVV10": 0.94, "HSE06-D3(BJ)": 1.3}, "dipole_e_Å": -1.99}]}, "structures": {"about": "Positions in Å of the reacting groups and the atoms that hold them, with the vacuum along +z. The minima and saddles are r²SCAN+rVV10's. The slab is periodic in its plane, so two bonded atoms may be printed a cell apart.", "the path's start": "Ge28 6.00 1.41 11.20; Ge37 4.00 -1.43 13.22; Ge39 8.02 -1.46 13.29; Ge45 6.01 -0.06 13.13; Ge49 6.33 1.04 15.29; Ge57 7.98 2.86 15.29; F73 7.19 -0.25 16.08; F85 4.79 0.85 16.08; F86 5.20 3.36 16.11; F87 6.20 0.65 18.86", "the path's end": "Ge28 6.00 1.41 11.18; Ge37 4.04 -1.39 13.22; Ge39 8.02 -1.47 13.31; Ge45 6.06 -0.03 13.14; Ge49 6.36 1.37 16.28; Ge57 8.00 2.89 15.26; F73 7.13 -0.16 15.90; F85 4.84 0.90 15.52; F86 5.01 3.23 16.39; F87 6.11 1.28 17.95"}, "run_times": ["r²SCAN+rVV10 relaxation, with the learned potential PET-MAD choosing the steps, 12 runs (84 to 87 atoms): 72 to 3,222 s each on 16 vCPUs (AMD EPYC, AMD EPYC 9755, Intel Xeon, Intel Xeon 6975P-C, Intel Xeon Platinum 8488C).", "r²SCAN+rVV10 single point, with a search for lower electronic states, 16 runs (84 to 87 atoms): 170 to 4,391 s each on 16 vCPUs (AMD EPYC, AMD EPYC 9755, Intel Xeon, Intel Xeon 6975P-C).", "search for the lowest product with the learned potential PET-MAD and D3(BJ), 2 runs (86 to 87 atoms): 184 to 337 s each on 16 vCPUs (AMD EPYC).", "r²SCAN+rVV10 relaxation of a molecule in the DFT code, with the learned potential PET-MAD choosing the steps, 2 runs (1 to 2 atoms): 16 to 19 s each on 8 vCPUs (AMD EPYC).", "r²SCAN+rVV10 single point of a molecule in the DFT code, with a search for lower electronic states, 2 runs (1 to 2 atoms): 18 to 22 s each on 8 vCPUs (AMD EPYC).", "relaxations with the learned potential PET-MAD and D3(BJ) (86 atoms): 174 s on 8 vCPUs (AMD EPYC).", "search for the step's paths with the learned potential PET-MAD and D3(BJ), 2 runs (87 atoms): 1,159 to 2,322 s each on 16 vCPUs (AMD EPYC).", "starts for a second search with the learned potential PET-MAD and D3(BJ), 2 runs (87 atoms): 155 to 172 s each on 8 vCPUs (AMD EPYC).", "searches for saddles and their ends with a learned potential, and not DFT, 2 runs (87 atoms): 74 to 101 s each on one shared H100.", "r²SCAN+rVV10 search for saddles and their ends in the DFT code, with the learned potential PET-MAD choosing the steps, 2 runs (87 atoms): 8,877 to 10,234 s each on 16 vCPUs (Intel Xeon).", "rev-vdW-DF2 single point of a molecule in the DFT code, with a search for lower electronic states (1 atoms): 17 s on 8 vCPUs (AMD EPYC).", "RPBE single point of a molecule in the DFT code, with a search for lower electronic states (1 atoms): 8 s on 8 vCPUs (AMD EPYC).", "HSE06-D3(BJ) single point of a molecule in the DFT code, with a search for lower electronic states (1 atoms): 10 s on 8 vCPUs (AMD EPYC).", "rev-vdW-DF2 single point, with a search for lower electronic states, 4 runs (86 to 87 atoms): 131 to 392 s each on 16 vCPUs (AMD EPYC 9755, Intel Xeon, Intel Xeon 6975P-C).", "RPBE single point, with a search for lower electronic states, 4 runs (86 to 87 atoms): 217 to 234 s each on 16 vCPUs (AMD EPYC 9755, Intel Xeon, Intel Xeon 6975P-C).", "HSE06-D3(BJ) single point, with a search for lower electronic states, 4 runs (86 to 87 atoms): 27 to 31 s each on one H100.", "r²SCAN+rVV10 force constants by finite differences in the DFT code, 5 runs (86 to 87 atoms): 673 to 4,353 s each on 16 vCPUs (AMD EPYC, Intel Xeon, Intel Xeon 6975P-C).", "r²SCAN+rVV10 force constants by finite differences in the DFT code (1 atoms): 24 s on 8 vCPUs (AMD EPYC).", "single points on a second search's paths with the learned potential PET-MAD and D3(BJ) (87 atoms): 28 s on 4 vCPUs (AMD EPYC).", "single points of a molecule or a capped cluster in HSE06-D3(BJ), ωB97M-V, r²SCAN+rVV10, in a triple-zeta basis, in the DFT code, 7 runs (1 to 26 atoms): 3 to 97 s each on 8 vCPUs (AMD EPYC, AMD EPYC 9755, Intel Xeon, Intel Xeon 6975P-C).", "search for open lines to the bond with the learned potential PET-MAD and D3(BJ) (87 atoms): 495 s on 16 vCPUs (Intel Xeon).", "r²SCAN+rVV10 search for a direct attack in the DFT code, with the learned potential PET-MAD choosing the steps, 5 runs (87 atoms): 3,809 to 16,697 s each on 16 vCPUs (AMD EPYC, Intel Xeon).", "first guesses at the step's saddles with the learned potential PET-MAD and D3(BJ) (87 atoms): 251 s on 16 vCPUs (AMD EPYC).", "relaxations with a learned potential, and not DFT (87 atoms): 37 s on one shared H100.", "checks of the proposed structures with the learned potential PET-MAD and D3(BJ) (87 atoms): 22 s on 8 vCPUs (AMD EPYC).", "search for an intact product with the learned potential PET-MAD and D3(BJ) (87 atoms): 554 s on 16 vCPUs (AMD EPYC)."]}